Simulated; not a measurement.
{"formula": "RbKPb2Sb2", "space_group": "P3m1", "property": "Mössbauer parameters", "of": {"nucleus": "121Sb"}, "method": {"name": "r²SCAN+rVV10", "program": "dft", "known_error": "In our tests its isomer shifts missed 16 measured ones by 0.5 mm/s on average, and its quadrupole couplings missed 83 measured ones of various elements, three of them Sb's, by 10% in the median."}, "notes": ["The parameters are for atoms at rest. Velocities are for the γ ray of 37.13 keV. The coupling is eQVzz, for the ground level's tabulated quadrupole moment Q of −543 mb (Stone, IAEA, INDC(NDS)-0833, 2021). A site's number counts its element's sites in the structure's order.", "The isomer shift is against InSb, from the density at the nucleus by a straight line that is fitted to the measured shifts of 16 sites. In our tests that line put InSb itself at +0.47 mm/s, and not at zero. How well it ranks similar crystals hasn't been tested.", "Spin–orbit coupling is left out, which can move the gradients at and beside Pb and Sb. In our tests it moved some heavy elements' by next to nothing, and Bi's in Bi₂Se₃ by over half.", "The remaining notes are on the crystal's structure and ground state.", "The ground state's two gaps alone don't show whether spin–orbit coupling has inverted the bands.", "Without spin–orbit coupling, the gap in r²SCAN+rVV10 of a compound of Pb, Bi or Po can be far wider than the real one, as it is in PbTe and Bi₂Te₃.", "With spin–orbit coupling a gap in r²SCAN+rVV10 is usually too narrow, unless the bands are inverted, so it needn't be nearer the real one than the gap without."], "values": {"sites": {"Sb1": {"isomer_shift_mm_per_s": -0.38, "quadrupole_coupling_mm_per_s": 5.73, "Vzz_1e21_V_per_m2": -13.1, "asymmetry": 0, "Vzz_axis": "along c"}, "Sb2": {"isomer_shift_mm_per_s": -0.41, "quadrupole_coupling_mm_per_s": 5.8, "Vzz_1e21_V_per_m2": -13.2, "asymmetry": 0, "Vzz_axis": "along c"}}, "mean_isomer_shift_mm_per_s": -0.4}, "structure": {"cell": {"a": 4.553, "c": 12.855}, "sites": [["Rb", "1a", 0, 0, 0], ["K", "1b", "1/3", "2/3", 0.5007], ["Pb", "1c", "2/3", "1/3", 0.2122], ["Pb", "1c", "2/3", "1/3", 0.6982], ["Sb", "1a", 0, 0, 0.3245], ["Sb", "1b", "1/3", "2/3", 0.8102]], "relaxed_in": "r²SCAN+rVV10", "starting_structure": "a calculated one from the Open Quantum Materials Database"}, "ground_state": {"method": "r²SCAN+rVV10", "program": "dft", "energy_above_hull_meV_per_atom": 1, "magnetic_order": "none"}, "notes_on_the_results": {"notes": ["By Löwdin's projections, Sb1's valence shell holds 1.67 s and 3.70 p electrons, of which the p orbital along the axis of Vzz holds 1.39 electrons, and the two across it 1.15 each on average; Sb2's valence shell holds 1.68 s and 3.70 p electrons, of which the p orbital along the axis of Vzz holds 1.40 electrons, and the two across it 1.15 each on average. These counts move charge from anions to cations, so they compare only between sites with like neighbours, and to about 0.03 electron. In our tests such counts followed large changes of a gradient, but not always those of about 10%. In a few test crystals an s electron was worth about −19 mm/s of shift, and a p electron +1."]}, "run_times": {"this_property": ["r²SCAN+rVV10 single point with electric field gradients (6 atoms, 192 k-points): 30 s on 4 vCPUs (Intel Xeon).", "r²SCAN+rVV10 single point (6 atoms, 192 k-points): 16 s on 4 vCPUs (Intel Xeon).", "Together these used 3.1 vCPU-minutes."]}}